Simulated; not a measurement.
{"formula": "UNiGa", "space_group": "P-62m", "property": "a calculation that gave no result", "of": {"calculation": "a slab", "settings": {"faces": 3, "most_electrons": 2100, "hybrid_electrons": 1200, "states": true, "thickness": 12, "hybrid": false}, "face": "(1 0 -1 0)", "cut": "2 of 2"}, "method": {"name": "a slab, for the crystal as relaxed in r²SCAN", "program": "dft"}, "notes": ["The remaining notes are on the crystal's structure and ground state.", "A partly filled 5f shell has several states in r²SCAN, and a calculation can end in one that is up to 0.1 eV per atom above the lowest, with another gap and another ranking of the magnetic orders. In our tests, r²SCAN's volumes for metals with moments on uranium ran from 4% too small to 7% too large.", "DFT can miss strong correlation in the 5f bands of uranium, so the real states at the Fermi level may be quite different.", "r²SCAN can give a metal moments that are too large, or that the real one lacks, and can choose the wrong order."], "caution": "The crystal's structure or ground state is in some doubt; see the notes after the results.", "structure": {"cell": {"a": 6.742, "c": 3.962}, "sites": [["U", "3f", 0.4287, 0, 0], ["Ni", "1a", 0, 0, 0], ["Ni", "2d", "1/3", "2/3", 0.5], ["Ga", "3g", 0.7656, 0, 0.5]], "relaxed_in": "r²SCAN", "starting_structure": "a measured one from the Crystallography Open Database"}, "ground_state": {"method": "r²SCAN", "program": "dft", "energy_above_hull_meV_per_atom": 0, "magnetic_order": "antiferromagnetic"}, "notes_on_the_results": {"notes": ["The slab of (1 0 -1 0) gave no values. A run needed more time or memory than it was given.", "The remaining notes are on the crystal's structure and ground state.", "The ground state's moments on uranium are the spins alone, without the orbital moments that spin–orbit coupling brings. The real moments on uranium, and their order, may be quite different, and in many such metals they vanish.", "In its magnetic order, a distortion strains the crystal by up to 0.4% and shifts atoms by up to 0.03 Å, which is averaged out in the structure that is given.", "Spin–orbit coupling takes the ground state's density of states at the Fermi level from 0.51 to 0.76 per eV per atom. So large a change may come from a sharp peak, and is then unreliable."]}, "run_times": {"this_calculation": ["The learned potential PET-OMat, first guess at the structure, which DFT may not use (18 atoms): 10 s on 4 vCPUs (AMD EPYC).", "The learned potential PET-OMat, screening and relaxations of candidate slabs, 3 runs (at most 96 atoms): from 25 s (1 face) to 5.5 min (9 faces) on 16 vCPUs (AMD EPYC), summing to 8.1 min.", "r²SCAN relaxation in a fixed cell, 3 runs (spin-polarised, cell with vacuum): from 4.7 min (36 atoms, 25 k-points, 5 steps) to 19 min (54 atoms, 24 k-points, 5 steps) on 16 vCPUs (AMD EPYC), summing to 39 min.", "r²SCAN single point, 6 runs (spin-polarised): from 3.3 min (18 atoms, 588 k-points) to 13 min (54 atoms, 49 k-points, cell with vacuum) on 16 vCPUs (AMD EPYC), summing to 41 min.", "r²SCAN relaxation in a fixed cell, with its SCF unconverged, 2 runs (72 atoms, 15 k-points, spin-polarised, cell with vacuum): 2.7 to 4.5 h each on 16 vCPUs (AMD EPYC).", "r²SCAN relaxation in a fixed cell, out of memory (72 atoms, 15 k-points, spin-polarised, cell with vacuum): 2 s on 32 vCPUs (AMD EPYC).", "Together these used 139 vCPU-hours."]}}